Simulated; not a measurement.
{"material": "amorphous Pb₄₆Bi₃₉W₁₅ oxide", "nominal_atomic_percent": {"Bi": 15.63, "O": 59.92, "Pb": 18.44, "W": 6.01}, "how_its_cells_were_made": "The learned potential PET-MAD-S 1.6 cooled 6 melts of about 101 atoms (starting temperature 4000 to 4500 K) at 88 to 99 K/ps, with its pressure corrected to DFT's, to 45% of their starting temperature, and then to 300 K in a few ps. VASP, in r²SCAN+rVV10 without spin, then relaxed each glass's atoms and volume at 0 K. Springs kept the hot anions from pairing. So fast a quench leaves more disorder than a real glass has, and the composition may really crystallise or unmix.", "cell": "Number 2 of 6. One cell's values scatter about the glass's.", "atoms_in_the_cell": {"Bi": 16, "O": 60, "Pb": 18, "W": 6}, "structure": {"method": "A learned potential's quench, last relaxed in r²SCAN+rVV10 by our DFT code.", "cubic_cell_side_angstrom": 12.177, "positions_angstrom": {"Bi": [[8.06, 6.03, 3.93], [5.63, 9.58, 11.23], [4.89, 4.51, 4.43], [11.03, 4.14, 4.28], [5.46, 0.72, 11.07], [10.74, 7.17, 6.32], [2.6, 3.42, 10.9], [10.88, 9.98, 9.09], [2.0, 6.6, 4.67], [3.57, 1.75, 2.07], [3.76, 6.06, 7.71], [0.2, 8.4, 0.46], [1.87, 8.23, 9.25], [7.81, 3.44, 10.36], [8.04, 12.0, 8.74], [2.1, 11.34, 11.35]], "O": [[0.03, 4.77, 2.59], [11.11, 11.43, 4.3], [6.37, 11.73, 6.36], [9.01, 5.94, 1.94], [2.81, 3.48, 8.54], [0.59, 8.45, 3.83], [10.17, 6.1, 4.42], [4.64, 0.77, 8.37], [10.13, 8.98, 2.6], [5.58, 6.5, 6.55], [2.05, 9.44, 0.26], [3.96, 11.76, 5.58], [9.9, 3.13, 9.99], [9.99, 2.06, 6.46], [0.18, 10.57, 2.27], [6.39, 10.99, 9.47], [8.03, 3.5, 0.35], [4.98, 9.31, 1.22], [8.41, 4.0, 4.62], [2.96, 7.62, 6.34], [0.56, 3.84, 10.72], [7.46, 1.38, 10.51], [10.07, 3.13, 2.58], [2.16, 0.07, 3.79], [5.45, 3.31, 7.0], [3.47, 3.94, 2.99], [5.31, 1.76, 4.37], [2.91, 12.02, 0.98], [0.96, 7.29, 10.98], [8.58, 7.39, 6.24], [1.52, 11.44, 6.71], [6.47, 4.48, 2.66], [10.75, 9.15, 5.39], [9.34, 11.1, 10.18], [3.02, 4.93, 5.74], [0.39, 5.7, 5.56], [6.39, 11.31, 0.04], [7.45, 0.08, 4.0], [5.19, 2.07, 0.69], [8.31, 9.14, 0.19], [11.55, 1.82, 8.56], [5.11, 11.19, 3.35], [4.66, 6.6, 3.8], [6.5, 9.06, 7.19], [0.66, 1.43, 5.31], [7.39, 6.53, 11.75], [9.21, 10.45, 7.65], [2.15, 1.44, 10.55], [10.88, 4.54, 7.59], [3.01, 1.91, 6.51], [8.32, 3.21, 8.05], [3.87, 7.76, 9.21], [11.37, 9.8, 11.41], [3.96, 10.75, 10.61], [5.1, 2.99, 9.72], [10.65, 7.98, 8.78], [2.11, 2.85, 0.9], [1.38, 6.38, 8.47], [10.15, 7.11, 12.12], [7.21, 7.74, 2.13]], "Pb": [[11.92, 1.82, 10.8], [10.47, 4.49, 0.89], [6.92, 10.28, 2.11], [1.28, 3.68, 6.72], [4.8, 10.6, 7.84], [11.33, 0.04, 6.44], [1.98, 4.96, 1.66], [8.22, 9.74, 5.79], [5.09, 7.12, 1.65], [0.11, 0.65, 2.94], [7.22, 7.17, 7.98], [5.89, 4.27, 0.57], [4.98, 8.3, 5.35], [7.61, 2.46, 6.01], [9.69, 10.94, 0.18], [2.92, 10.19, 2.38], [7.91, 2.54, 2.56], [11.62, 5.96, 9.82]], "W": [[8.5, 7.34, 0.66], [11.41, 9.62, 3.63], [10.19, 2.99, 8.05], [4.36, 2.51, 8.14], [2.32, 0.42, 5.64], [5.8, 0.07, 4.67]]}}, "density": {"method": "The volume that VASP's r²SCAN+rVV10 gave after the learned potential's quench.", "known_error": "It was 4% from the measured density (root mean square) in 45 oxide glasses and dense films.", "g_per_cm3": 8.4}, "thermal_conductivity": {"method": "Calculated by the harmonic theory of Allen and Feldman, in r²SCAN+rVV10 without spin, by our plane-wave PAW DFT code. That relaxed the cell's atoms again at its volume, to 0.003 eV/Å, and found its force constants by perturbation theory, at 500 eV and Γ. They were interpolated to 4×4×4 wavevectors, with the long-ranged forces of the Born charges. A mode's diffusivity sums its couplings to the others by the heat flux, and we gave that sum's delta function a Gaussian's standard deviation of 0.7 meV, which is four spacings of the lower half of the modes. The modes have Bose–Einstein statistics, and the structure is frozen at every temperature. Anharmonicity, the long free paths of sound waves, any electrons' heat and a film's interfaces are left out.", "known_error": "It usually reads low, and it failed its check on films. For about 55 bulk oxide glasses at room temperature, it gave a median 0.8 of the measured value, and 0.65 to 1.1 for eight in ten. About a quarter of those were measured as diffusivities, which we multiplied by our own heat capacities. For 19 oxide and nitride films the median was 0.8 too, but that range was 0.5 to 1.6, and it predicted the changes between one laboratory's films no better than assuming none. In–Zn and In–Ga–Zn oxides read 0.45 to 0.75, and no oxide of Hf or Zr could be checked. Other temperatures are nearly unchecked, and the cold values can be much lower still, as Si₃N₄'s was at 100 K.", "at_300_k_w_per_m_k": 0.366, "along_x_y_and_z_at_300_k_w_per_m_k": [0.396, 0.332, 0.371], "by_temperature_w_per_m_k": {"100 K": 0.219, "150 K": 0.276, "200 K": 0.317, "250 K": 0.346, "300 K": 0.366, "400 K": 0.391, "500 K": 0.404, "600 K": 0.411}}, "dielectric_response": {"method": "Perturbation theory in r²SCAN+rVV10 by our DFT code, on a shifted 2×2×2 mesh, with the ions' part from the harmonic modes at Γ. One soft mode can dominate that part in a cell.", "known_error": "These weren't themselves checked against measurements. In 356 oxide cells both constants were a median 2% above those of a method in VASP, whose static constant erred by about 25% against measured oxides. That one was 1.6 to 1.8 times too high for five of nine films with much La or Zr, and only 0.4 to 0.6 of the four highest measured constants, those of Nb₂O₅, SrTa₂O₆, LaLuO₃ and a bismuth borate.", "electronic_dielectric_constant": 5.13, "static_dielectric_constant": 23.5, "mean_born_charges_e": {"Bi": 3.9, "O": -2.49, "Pb": 2.99, "W": 5.56}}, "run_times": ["r²SCAN+rVV10 relaxation, perturbation theory with a field and Allen–Feldman sums in our DFT code (100 atoms): 954 s on 16 vCPUs (AMD EPYC)."]}